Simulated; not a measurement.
{"formula": "LiPdAlF6", "space_group": "P-31c", "property": "Bader charges", "method": {"name": "r²SCAN, with Bader's analysis of the density", "program": "our DFT code", "known_error": "In our tests on over 100 crystals, our DFT code's and VASP's mean charges of an element differed by 0.01 e in the median, and by about 0.3 e at most, in perchlorates, where our DFT code's match a calculation with all the electrons."}, "notes": ["A Bader charge is not an oxidation state: in a salt it's usually smaller, and in an alloy it also counts how the atoms share the space.", "Our own script averages the atoms' charges, and gives any maximum of the density on a bond between two like atoms of a non-metal or metalloid to those atoms.", "The remaining notes are on the crystal's structure and ground state.", "r²SCAN can choose the wrong magnetic order, or give one to a crystal that really has none."], "caution": "The crystal's structure or ground state is in some doubt; see the notes after the results.", "values": {"mean_charges_e": {"Li": 0.92, "Pd": 1.4, "Al": 2.64, "F": -0.83}, "mean_basin_volumes_Å3": {"Li": 2.8, "Pd": 14.7, "Al": 3.0, "F": 12.9}}, "structure": {"cell": {"a": 4.974, "c": 9.133}, "sites": [["Li", "2c", "1/3", "2/3", 0.25], ["Pd", "2b", 0, 0, 0], ["Al", "2d", "2/3", "1/3", 0.25], ["F", "12i", 0.0265, 0.372, 0.639]], "relaxed_in": "r²SCAN", "starting_structure": "a calculated one from the Materials Project"}, "ground_state": {"method": "r²SCAN", "program": "our DFT code", "energy_above_hull_meV_per_atom": 0, "magnetic_order": "antiferromagnetic"}, "notes_on_the_results": {"notes": ["The remaining notes are on the crystal's structure and ground state.", "Without a U, the gap in r²SCAN of a compound with moments on an open d shell can be several times too narrow."]}, "run_times": {"this_property": ["Our DFT code, r²SCAN single point with Bader charges (18 atoms, 256 k-points, spin-polarised): 17 s on 16 vCPUs (AMD EPYC)."]}}